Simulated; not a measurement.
{"property": "XPS core-level shifts at a defect", "host": "zinc-blende GaAs", "formula": "GaAs", "space_group": "F-43m", "defect": "Ga on a site of As next to S on a site of As", "symbol": "Ga_As–S_As(-1)", "charge": -1, "series": ["Core-level shifts of S in zinc-blende GaAs", "Core-level shifts of the host's atoms around a guest on a site of As next to Ga on a site of As in zinc-blende GaAs"], "method": "Every value is calculated by DFT, and not measured, in the plane-wave PAW program VASP 6.6.1. The cell has 216 sites, on a lattice from r²SCAN in our DFT code, with one mean-value k-point, a cutoff of 410 eV, a finer grid for the density than usual and the PAW files As_GW, Ga_GW and S_GW. The Ga that gets a hole has Ga_d_GW instead, whose d shell is in the valence, both with the hole and without, but not in the relaxation or the table of atoms. The start is the lowest state of this charge in an earlier search of many sites, shapes and spins, in r²SCAN and HSE06. Its relaxation is in the meta-GGA r²SCAN, as a closed shell. That state's bonds, charges and core levels are used to choose at most three atoms, within 5.5 Å of the defect. On that structure, r²SCAN, the screened hybrid HSE06 and the GGA PBEsol give each one's binding energy as the difference of two total energies (ΔSCF), without and with a whole core hole. Its electron leaves the cell, the valence electrons relax, and the atoms and the other core electrons are held. The hole has no spin, and there is no spin–orbit coupling. Such an energy holds a constant of the PAW file, so only its shift is given, from a reference in the same supercell. Our own code aligns each cell with the perfect one by its far atoms' core levels, and takes out the potential of a charged defect's images, as Kumagai and Oba's point charges (Phys. Rev. B 89, 195205) in the crystal's calculated static permittivity. Bader charges are from critic2, with the smooth valence density summed in the whole density's basins, so they can differ from all-electron ones. The warm-ups start from neutral atoms' density, which in a charged cell draws a harmless warning from VASP's mixer (BRMIX).", "definitions": "A positive shift is to a higher binding energy. It's that between two peaks of one sample, with one Fermi level, in the limit of few defects. A defect that moves the Fermi level also moves all the peaks together, which isn't counted. A charged defect's own potential is counted, with no screening by free carriers or by a nearby defect of the other sign. The initial-state part is from the Kohn–Sham core level in the ground state, and the screening part is the rest, which is negative where the electrons screen the hole better than at the reference. The final state is the one that an SCF with a closed shell reached, and there are no satellites, widths or intensities. Few atoms lie beside a dilute defect, so a shift doesn't show that its peak could be seen. A small v is a vacancy.", "lab_check": "This method missed its lab check, whose mark was a mean miss of 25%. On 36 shifts of a host's atom with one or two known bonds changed, r²SCAN's mean miss was 0.63 eV, or 56% of the measured shifts' mean size (59% in HSE06 and 52% in PBEsol). Of the 34 that were measured at 0.3 eV or more, it gave 33 the right sign and 1 almost no shift, but it gave the smaller shift of Si–H in silicon the wrong sign. All are lines of O, C, Si, Ge or As, so no metal's line was checked, and none was measured at a lone defect in a bulk crystal. They are of the same bond at a surface, at an interface or in a film, where its strain, screening and charge differ. Our shift was too large in 13 of the 14 where our defect was charged (mostly O–H), and too small in 15 of the 22 where it was neutral. On 6 shifts between two forms of a guest, mostly in heavily doped or implanted samples, r²SCAN's mean miss was 2.55 eV (89%), with every sign right. Most of that miss is from two shifts in SiO₂ between forms of opposite charge, which it made about 2.5 times too large.", "known_error": "In our tests in r²SCAN, a cell about twice as large moved 35 shifts at 16 charged defects by a mean 0.02 eV (1.5% of their mean size) and at most 0.08, and 12 shifts at 6 neutral ones by a mean 0.04 eV (6%) and at most 0.15, at a deep defect in silicon. A cutoff of 600 eV with harder PAW files for the light elements moved 20 shifts by a mean 0.01 eV (0.7%). Like atoms' core levels in the perfect cells differ by up to 0.04 eV, and mostly by under 0.01, so a shift of under 0.1 eV means little. Searching 61 defects again, with three times the random moves, found a lower state at 7 of their 183 stable charges (4%).", "notes": ["With one k-point, atoms that should be alike beside a deep defect in silicon can differ in their places and shifts, and the most shifted of them is the one given. This host's narrow gap probably gives it the same error.", "In our tests on a few gas molecules, the frozen core of this PAW file for S made S 2p shifts about 6% larger than all-electron ΔSCF's in PySCF.", "This PAW file for As freezes the shallow 3d shell that holds the hole, which can put its shifts off, above all beside O or F. "], "lines": [{"line": "S 2p", "atom": "S2", "which": "the defect's own S", "neighbours_in_r²SCAN": "4 Ga at 2.42 to 2.59 Å", "Bader_charge_in_r²SCAN_e": -0.88, "against": "the line of S_As(+1) in the same crystal", "note": "With the hole the far atoms feel only part of the charge that they do of a hole in the perfect crystal (70% in PBEsol). So some charge may have fallen towards that hole, or another final state may lie close by, and this shift is less sure.", "shift_eV": {"r²SCAN": -0.58, "HSE06": -0.59, "PBEsol": -0.54}, "agreement_between_methods": "The three methods agree on the sign. They span 0.05 eV, or 9% of their mean size.", "parts_in_r²SCAN_eV": {"initial_state": -0.58, "screening": 0.0}, "alignment_and_images_included_in_r²SCAN_eV": -0.34, "reference_sites_in_r²SCAN": [{"neighbours": "4 Ga at 2.48 to 2.49 Å", "Bader_charge_e": -0.87}]}, {"line": "Ga 2p", "atom": "Ga1", "which": "part of the defect itself, on no site of Ga's own or sharing one", "neighbours_in_r²SCAN": "4 Ga at 2.35 to 2.37 Å", "Bader_charge_in_r²SCAN_e": -0.04, "against": "the line of Ga in the perfect crystal", "shift_eV": {"r²SCAN": -1.97, "HSE06": -2.03, "PBEsol": -1.72}, "agreement_between_methods": "The three methods agree on the sign. They span 0.31 eV, or 16% of their mean size.", "parts_in_r²SCAN_eV": {"initial_state": -1.58, "screening": -0.39}, "alignment_and_images_included_in_r²SCAN_eV": -0.17, "reference_sites_in_r²SCAN": [{"neighbours": "4 As at 2.45 Å", "Bader_charge_e": 0.67}]}, {"line": "As 3d", "atom": "As17", "which": "of the As at and around the defect, the one with the largest initial-state shift, which is on or near a site of its own, 4.0 Å from the nearest part of the defect", "neighbours_in_r²SCAN": "4 Ga at 2.43 to 2.48 Å", "Bader_charge_in_r²SCAN_e": -0.67, "against": "the line of As in the perfect crystal", "shift_eV": {"r²SCAN": -0.39, "HSE06": -0.39, "PBEsol": -0.35}, "agreement_between_methods": "The three methods agree on the sign. They span 0.04 eV, or 11% of their mean size.", "parts_in_r²SCAN_eV": {"initial_state": -0.37, "screening": -0.02}, "alignment_and_images_included_in_r²SCAN_eV": -0.16, "reference_sites_in_r²SCAN": [{"neighbours": "4 Ga at 2.45 Å", "Bader_charge_e": -0.67}]}], "structure_in_r²SCAN": {"shape": "One Ga lies on a 4-fold site of As, with 4 Ga at 2.35 to 2.37 Å. One S lies on a 4-fold site of As, with 4 Ga at 2.42 to 2.59 Å. Those two atoms are 4.08 Å apart.", "largest_force_eV_per_Å": 0.03, "triplet_above_the_closed_shell_at_this_structure_and_k_point_eV": 1.28, "references": {"S_As(+1)": "One S lies on a 4-fold site of As, with 4 Ga at 2.48 to 2.49 Å."}, "primitive_cell_Å": ["2.8340 -2.8341 0.0000", "-2.8340 0.0000 -2.8340", "2.8340 2.8341 0.0000"], "supercell_matrix": [[3, 6, 3], [3, 0, 3], [3, 0, -3]], "nearest_image_Å": 17}, "run_times": ["r²SCAN relaxation in VASP, with core levels and a triplet's single point, 2 runs (216 atoms): 1,319 to 1,499 s each on 16 vCPUs (AMD EPYC, Intel Xeon).", "r²SCAN relaxation of the perfect cell in VASP, with core levels (216 atoms): 655 s on 16 vCPUs (AMD EPYC).", "r²SCAN single point in VASP, and its Bader charges in critic2, 3 runs (216 atoms): 872 to 1,073 s each on 16 vCPUs (AMD EPYC).", "r²SCAN single points without a core hole and with each, in VASP, from a semilocal warm-up, 5 runs (216 atoms): 730 to 1,392 s each on 16 vCPUs (AMD EPYC, Intel Xeon).", "HSE06 single point without a core hole, in VASP, from a semilocal warm-up, 5 runs (216 atoms): 1,531 to 3,251 s each on 16 vCPUs (AMD EPYC, Intel Xeon).", "HSE06 single point with a core hole, in VASP, from a semilocal warm-up, 6 runs (216 atoms): 1,613 to 2,770 s each on 16 vCPUs (AMD EPYC, Intel Xeon).", "PBEsol single points without a core hole and with each, in VASP, from a semilocal warm-up, 5 runs (216 atoms): 564 to 911 s each on 16 vCPUs (AMD EPYC, Intel Xeon).", "PBEsol single point without a core hole, in VASP, from a semilocal warm-up (216 atoms): 140 s on 16 vCPUs (Intel Xeon)."]}